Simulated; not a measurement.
{"material": "amorphous AlN on monolayer WSe₂", "family": "amorphous insulators on monolayer channels", "design": {"channel": "WSe2", "host": "Al", "guest": null, "share": 0.4, "nitrogen": 1}, "what": "one periodic stack of amorphous AlN and monolayer WSe₂, with two interfaces", "formula": "Al85W12H8N87OSe24", "method": "A stack is periodic, with one perfect trigonal prismatic sheet of 12 formula units between the two faces of a film of the insulator. The film was melted and quenched alone by the learned potential PET-MAD, with every mass set to 25 u, and four hydrogens on each face, which extra anions balance (two H₂O in an oxide). Restraints kept it within 21 Å, the anions apart, and each hydrogen on an anion near its face. That potential, with D3's dispersion, laid the sheet on the film and set the stack's height. Then r²SCAN+rVV10 relaxed its atoms for up to about eight steps at Γ, and r²SCAN at one other k-point lined up the sheet and the film's middle by the potentials at their atoms. The insulator's edges are medians over 6 cells of the glass alone, which PET-MAD quenched and r²SCAN relaxed. They are from PBE0 with 1/ε∞ of exact exchange, in one snapshot of PET-MAD's zero-point and 300 K vibrations. The sheet is cut from the 2H crystal, as r²SCAN+rVV10 relaxes that. Its edges are the free sheet's in HSE06, each moved as spin–orbit coupling moves r²SCAN's. The code is our DFT code, but for the crystal, the spin–orbit shifts and the glass's ε∞, which are VASP's.", "check_against_measurements": {"summary": "This method failed its check, against 20 barriers for holes by photoemission on MoS₂ and WS₂ of one or more layers. A change of insulator was 1.31 eV off (root mean square), where 0.5 was allowed and predicting no change gives 1.28. The values were 1.0 eV off, and the worst, one each of TiO₂ and ZnO, 2.5 eV. Three changes of channel on silica were 0.95 eV off, against 0.57. Six conduction edges by internal photoemission were from 0.4 eV too low to 1.4 eV too high. These figures are from before hydrogen was tethered to the anions in the melt. The channel's gap, which the barrier for electrons subtracts, is unchecked, as are the density, the permittivity and the bonds.", "properties": {}}, "caveats": ["The barriers rest on the dipoles of the film's faces, which the potential and the assumed amount of hydrogen set, and the standard errors leave that out. The potential feels no long-range field, and nothing keeps a film unpolarised. So a stack's barriers are for the film's middle, between faces whose own can differ by 2 eV. An insulator that is grown on a sheet may meet it quite differently, and its screening of the sheet's gap isn't included.", "A stack has a gap if r²SCAN gives it over 0.3 eV at its one k-point. The others are averaged in, and the mean is unsound if they are the majority.", "By our own rule, a cell is partly crystallised if its cations' strongest Bragg peak is over half a perfect crystal's. Glassy ones have 0.15 to 0.4 of it, and some lie between.", "The hybrid's gaps of these glasses can miss those of real films by about 2 eV either way. Silica's is 9.9 eV against a measured 8.9 (Afanas'ev and Stesmans, 2000).", "The quick quench leaves defects in some films, such as molecules of water, or silicon with under four anions."], "this_stack": {"electron_barrier_ev": 0.665, "hole_barrier_ev": 1.211, "r2scan_gap_at_one_k_point_ev": 1.411}, "mean_of_all_stacks": {"electron_barrier_ev": 0.89, "hole_barrier_ev": 0.985, "percent_with_a_gap": 100.0}, "partly_crystallised": false, "strongest_bragg_peak_of_the_cations": 0.192, "closest_pair_across_without_hydrogen": {"atoms": "Se–N", "angstrom": 2.95}, "hydrogens_on_no_anion": 0, "oxygens_with_two_or_more_hydrogens": 0, "quench_ps": 14.7, "structure_from_learned_potential": {"lattice_angstrom": [[11.424, 0.0, 0.0], [-5.712, 9.894, 0.0], [0.0, 0.0, 25.866]], "sites_fractional": [["W", 0.2138, 0.6945, 0.051], ["Se", 0.8788, 0.3597, 0.9876], ["Se", 0.8789, 0.357, 0.1163], ["W", 0.38, 0.028, 0.0507], ["Se", 0.0454, 0.6923, 0.9872], ["Se", 0.0502, 0.6944, 0.1169], ["W", 0.2111, 0.191, 0.0519], ["Se", 0.8797, 0.8592, 0.988], ["Se", 0.8819, 0.8615, 0.1173], ["W", 0.3803, 0.5277, 0.0514], ["Se", 0.0461, 0.1922, 0.9872], ["Se", 0.0466, 0.1939, 0.1165], ["W", 0.5466, 0.8609, 0.0515], ["Se", 0.2131, 0.526, 0.9869], ["Se", 0.2133, 0.5268, 0.1141], ["W", 0.548, 0.3587, 0.0536], ["Se", 0.2116, 0.0257, 0.9868], ["Se", 0.2138, 0.026, 0.116], ["W", 0.7151, 0.6951, 0.0535], ["Se", 0.3808, 0.3588, 0.9893], ["Se", 0.3786, 0.3596, 0.1155], ["W", 0.8803, 0.0266, 0.0521], ["Se", 0.549, 0.6938, 0.9879], ["Se", 0.5448, 0.6933, 0.1159], ["W", 0.712, 0.192, 0.0519], ["Se", 0.3804, 0.8608, 0.9861], ["Se", 0.3797, 0.8624, 0.1145], ["W", 0.883, 0.5267, 0.0537], ["Se", 0.5478, 0.1951, 0.9875], ["Se", 0.5452, 0.1903, 0.117], ["W", 0.0467, 0.8594, 0.052], ["Se", 0.718, 0.5278, 0.992], ["Se", 0.7148, 0.5273, 0.1183], ["W", 0.0454, 0.3586, 0.0515], ["Se", 0.714, 0.0265, 0.9872], ["Se", 0.7127, 0.0255, 0.1165], ["N", 0.0334, 0.0201, 0.8082], ["Al", 0.065, 0.0544, 0.7389], ["Al", 0.8537, 0.5835, 0.6475], ["Al", 0.1146, 0.8346, 0.681], ["N", 0.4648, 0.5042, 0.6876], ["Al", 0.8125, 0.3323, 0.3444], ["N", 0.695, 0.757, 0.2411], ["N", 0.2667, 0.1869, 0.2412], ["N", 0.1897, 0.5326, 0.664], ["N", 0.6828, 0.1443, 0.3598], ["N", 0.4199, 0.6903, 0.4761], ["N", 0.4132, 0.5801, 0.8513], ["Al", 0.4079, 0.7115, 0.5483], ["Al", 0.5611, 0.8877, 0.3273], ["Al", 0.3715, 0.5872, 0.647], ["Al", 0.8236, 0.0813, 0.699], ["N", 0.2431, 0.2583, 0.6477], ["Al", 0.0225, 0.6139, 0.3998], ["N", 0.0234, 0.9377, 0.6843], ["Al", 0.7608, 0.051, 0.3892], ["Al", 0.1828, 0.6133, 0.7295], ["N", 0.7602, 0.1419, 0.8119], ["N", 0.6993, 0.6954, 0.5023], ["N", 0.3695, 0.3203, 0.3435], ["N", 0.6699, 0.3778, 0.3669], ["Al", 0.5902, 0.0255, 0.5562], ["Al", 0.1728, 0.066, 0.5211], ["N", 0.323, 0.261, 0.8561], ["N", 0.8496, 0.3564, 0.4684], ["Al", 0.539, 0.6206, 0.4615], ["Al", 0.12, 0.7695, 0.8127], ["Al", 0.4006, 0.5421, 0.7463], ["N", 0.0328, 0.498, 0.5604], ["Al", 0.8061, 0.6655, 0.2614], ["Al", 0.6471, 0.1505, 0.2805], ["Al", 0.0522, 0.4884, 0.8294], ["Al", 0.3606, 0.7155, 0.8271], ["N", 0.368, 0.0686, 0.3973], ["N", 0.2725, 0.9759, 0.5123], ["Al", 0.2478, 0.5652, 0.4502], ["Al", 0.5346, 0.3519, 0.3126], ["Al", 0.6365, 0.0853, 0.7533], ["Al", 0.9771, 0.048, 0.4479], ["N", 0.1024, 0.7722, 0.3599], ["Al", 0.248, 0.1403, 0.3856], ["N", 0.3506, 0.4833, 0.237], ["N", 0.8483, 0.4183, 0.8219], ["N", 0.0466, 0.4452, 0.7581], ["Al", 0.6775, 0.608, 0.5648], ["Al", 0.2166, 0.0918, 0.8179], ["Al", 0.3269, 0.9539, 0.5816], ["N", 0.3681, 0.6812, 0.755], ["N", 0.9803, 0.4349, 0.3758], ["Al", 0.8971, 0.8497, 0.8206], ["N", 0.9497, 0.6348, 0.2525], ["Al", 0.2272, 0.5581, 0.2327], ["Al", 0.7239, 0.3414, 0.6859], ["N", 0.5733, 0.2724, 0.4784], ["N", 0.0531, 0.431, 0.2146], ["N", 0.4192, 0.8444, 0.376], ["Al", 0.7275, 0.8823, 0.5039], ["N", 0.5014, 0.1796, 0.2947], ["N", 0.1081, 0.3045, 0.3042], ["N", 0.8195, 0.304, 0.2725], ["Al", 0.5146, 0.3422, 0.8413], ["N", 0.2792, 0.7687, 0.5651], ["N", 0.0353, 0.6967, 0.6332], ["Al", 0.0999, 0.3186, 0.7692], ["O", 0.1105, 0.3619, 0.8413], ["N", 0.4649, 0.0022, 0.725], ["Al", 0.5373, 0.1709, 0.3669], ["N", 0.7828, 0.5166, 0.7133], ["N", 0.5919, 0.9757, 0.2609], ["Al", 0.1372, 0.4162, 0.5523], ["Al", 0.2733, 0.3246, 0.2809], ["Al", 0.4221, 0.0788, 0.4687], ["N", 0.5059, 0.101, 0.5966], ["Al", 0.5877, 0.3028, 0.6041], ["N", 0.5468, 0.4274, 0.5716], ["N", 0.7632, 0.1739, 0.5556], ["N", 0.6781, 0.8995, 0.4359], ["N", 0.5001, 0.8949, 0.8367], ["N", 0.9356, 0.7147, 0.8138], ["Al", 0.8866, 0.1118, 0.5699], ["Al", 0.7255, 0.3988, 0.4384], ["Al", 0.3151, 0.0789, 0.2744], ["Al", 0.9792, 0.3226, 0.4343], ["N", 0.9162, 0.0878, 0.2563], ["N", 0.5948, 0.8614, 0.555], ["Al", 0.3004, 0.967, 0.753], ["N", 0.2831, 0.9012, 0.2794], ["N", 0.5998, 0.4863, 0.7891], ["Al", 0.8121, 0.5502, 0.7875], ["Al", 0.2813, 0.3952, 0.839], ["Al", 0.9764, 0.5385, 0.5002], ["Al", 0.3432, 0.6718, 0.3429], ["Al", 0.637, 0.8626, 0.6227], ["N", 0.5453, 0.0233, 0.4833], ["N", 0.296, 0.2479, 0.5373], ["N", 0.825, 0.7273, 0.3306], ["N", 0.4229, 0.4317, 0.4574], ["N", 0.1097, 0.0384, 0.339], ["N", 0.7379, 0.9232, 0.3366], ["Al", 0.9898, 0.7784, 0.5789], ["N", 0.812, 0.996, 0.6334], ["N", 0.134, 0.64, 0.4568], ["N", 0.1368, 0.3882, 0.4797], ["N", 0.8477, 0.5838, 0.4282], ["Al", 0.8848, 0.34, 0.5874], ["Al", 0.5035, 0.8646, 0.444], ["Al", 0.1152, 0.7235, 0.2897], ["N", 0.2624, 0.1163, 0.7445], ["N", 0.0575, 0.9669, 0.5804], ["N", 0.8098, 0.7101, 0.6116], ["N", 0.192, 0.6113, 0.2993], ["N", 0.1801, 0.6598, 0.8409], ["Al", 0.3574, 0.3697, 0.5921], ["Al", 0.6758, 0.9346, 0.8142], ["Al", 0.2923, 0.8983, 0.3603], ["N", 0.9891, 0.7129, 0.5159], ["Al", 0.0115, 0.1288, 0.3302], ["N", 0.5335, 0.2864, 0.6786], ["N", 0.7677, 0.2204, 0.7097], ["Al", 0.9283, 0.4707, 0.2375], ["N", 0.6744, 0.9474, 0.7382], ["N", 0.016, 0.2759, 0.5982], ["Al", 0.72, 0.2533, 0.848], ["Al", 0.5977, 0.4707, 0.7153], ["N", 0.4806, 0.769, 0.6535], ["N", 0.6011, 0.6219, 0.3887], ["Al", 0.4916, 0.674, 0.2336], ["Al", 0.1813, 0.7832, 0.5051], ["Al", 0.4902, 0.8398, 0.7179], ["N", 0.5444, 0.1994, 0.8516], ["N", 0.3316, 0.522, 0.5769], ["N", 0.2689, 0.9807, 0.6461], ["N", 0.4883, 0.7078, 0.3045], ["N", 0.1657, 0.1337, 0.4501], ["Al", 0.6991, 0.2061, 0.4946], ["Al", 0.9971, 0.8588, 0.3606], ["N", 0.012, 0.1869, 0.7175], ["N", 0.5983, 0.4967, 0.8876], ["Al", 0.2426, 0.3067, 0.4777], ["Al", 0.7481, 0.9349, 0.2617], ["Al", 0.4104, 0.4648, 0.3866], ["Al", 0.4745, 0.3457, 0.5067], ["Al", 0.7465, 0.8171, 0.3915], ["Al", 0.8708, 0.728, 0.4699], ["Al", 0.1086, 0.3127, 0.6592], ["N", 0.3685, 0.7216, 0.2076], ["Al", 0.739, 0.5745, 0.373], ["N", 0.9129, 0.868, 0.4232], ["Al", 0.4393, 0.0124, 0.848], ["Al", 0.6023, 0.6234, 0.8372], ["Al", 0.9762, 0.2751, 0.2531], ["N", 0.8973, 0.0273, 0.512], ["Al", 0.1677, 0.0663, 0.6374], ["Al", 0.9046, 0.9016, 0.6313], ["Al", 0.8682, 0.3118, 0.7678], ["Al", 0.1276, 0.4517, 0.3394], ["N", 0.1706, 0.7802, 0.7383], ["Al", 0.3336, 0.286, 0.7112], ["N", 0.7764, 0.4021, 0.6179], ["Al", 0.1424, 0.6257, 0.6099], ["N", 0.7214, 0.8045, 0.832], ["N", 0.6257, 0.5145, 0.2786], ["N", 0.2802, 0.5209, 0.384], ["Al", 0.4476, 0.0925, 0.6677], ["N", 0.2805, 0.3719, 0.7662], ["Al", 0.4087, 0.8725, 0.2412], ["N", 0.2658, 0.9575, 0.826], ["Al", 0.6347, 0.6839, 0.3117], ["N", 0.943, 0.1573, 0.4], ["H", 0.2897, 0.2049, 0.2031], ["H", 0.5647, 0.4988, 0.2472], ["H", 0.9858, 0.0731, 0.2365], ["H", 0.3417, 0.4378, 0.2019], ["H", 0.6937, 0.5185, 0.8972], ["H", 0.4223, 0.5963, 0.8906], ["H", 0.3175, 0.2371, 0.8945], ["H", 0.5519, 0.49, 0.9218]]}, "structure_after_r2scan": {"lattice_angstrom": [[11.424, 0.0, 0.0], [-5.712, 9.894, 0.0], [0.0, 0.0, 25.866]], "sites_fractional": [["W", 0.2322, 0.7161, 0.0505], ["Se", 0.8976, 0.3819, 0.9861], ["Se", 0.896, 0.3773, 0.1153], ["W", 0.3989, 0.0498, 0.0494], ["Se", 0.0646, 0.714, 0.9862], ["Se", 0.0685, 0.7162, 0.1168], ["W", 0.2283, 0.2126, 0.051], ["Se", 0.8973, 0.8802, 0.9868], ["Se", 0.8998, 0.8829, 0.1166], ["W", 0.3976, 0.5491, 0.0508], ["Se", 0.0633, 0.2131, 0.9857], ["Se", 0.0641, 0.2149, 0.116], ["W", 0.5636, 0.8811, 0.0507], ["Se", 0.2309, 0.548, 0.9856], ["Se", 0.2295, 0.5472, 0.1139], ["W", 0.5664, 0.3814, 0.0519], ["Se", 0.2289, 0.0466, 0.9858], ["Se", 0.2319, 0.0469, 0.1149], ["W", 0.7321, 0.7165, 0.0527], ["Se", 0.3967, 0.38, 0.9881], ["Se", 0.3973, 0.3804, 0.1149], ["W", 0.8984, 0.048, 0.0511], ["Se", 0.5662, 0.715, 0.9865], ["Se", 0.5623, 0.7146, 0.1158], ["W", 0.7294, 0.2139, 0.0503], ["Se", 0.3985, 0.8819, 0.9851], ["Se", 0.3983, 0.8847, 0.1147], ["W", 0.9023, 0.5488, 0.0527], ["Se", 0.5658, 0.2179, 0.9857], ["Se", 0.5639, 0.2132, 0.1158], ["W", 0.0642, 0.8797, 0.0512], ["Se", 0.7385, 0.5516, 0.9905], ["Se", 0.7332, 0.5486, 0.1173], ["W", 0.0635, 0.3795, 0.0503], ["Se", 0.7312, 0.0473, 0.986], ["Se", 0.7306, 0.0478, 0.1154], ["N", 0.0299, 0.0162, 0.8088], ["Al", 0.0616, 0.0499, 0.7396], ["Al", 0.8497, 0.5797, 0.6479], ["Al", 0.1113, 0.8298, 0.6813], ["N", 0.4579, 0.4955, 0.689], ["Al", 0.809, 0.3293, 0.3447], ["N", 0.6905, 0.7529, 0.2412], ["N", 0.2671, 0.1859, 0.2413], ["N", 0.1842, 0.527, 0.6643], ["N", 0.6803, 0.142, 0.36], ["N", 0.4159, 0.6862, 0.4765], ["N", 0.4102, 0.5741, 0.8521], ["Al", 0.404, 0.7074, 0.549], ["Al", 0.5559, 0.8817, 0.3271], ["Al", 0.366, 0.5806, 0.648], ["Al", 0.8217, 0.0768, 0.6991], ["N", 0.2383, 0.2531, 0.6479], ["Al", 0.0185, 0.6104, 0.4003], ["N", 0.0197, 0.9326, 0.6851], ["Al", 0.7571, 0.0463, 0.3887], ["Al", 0.1795, 0.6078, 0.7301], ["N", 0.7571, 0.1379, 0.811], ["N", 0.6953, 0.6905, 0.5024], ["N", 0.3655, 0.3165, 0.3436], ["N", 0.6659, 0.3745, 0.3671], ["Al", 0.5869, 0.021, 0.5561], ["Al", 0.1683, 0.061, 0.5218], ["N", 0.3198, 0.2562, 0.8569], ["N", 0.8456, 0.353, 0.4686], ["Al", 0.535, 0.6165, 0.4617], ["Al", 0.1165, 0.7646, 0.8126], ["Al", 0.4005, 0.5375, 0.7486], ["N", 0.03, 0.4937, 0.5606], ["Al", 0.8023, 0.6625, 0.2617], ["Al", 0.6435, 0.1465, 0.2814], ["Al", 0.0474, 0.4831, 0.8301], ["Al", 0.3567, 0.7098, 0.828], ["N", 0.3647, 0.0647, 0.3975], ["N", 0.2679, 0.9707, 0.5125], ["Al", 0.244, 0.5609, 0.4506], ["Al", 0.5302, 0.3475, 0.3124], ["Al", 0.6341, 0.0813, 0.7521], ["Al", 0.9734, 0.0443, 0.448], ["N", 0.0991, 0.7684, 0.3601], ["Al", 0.2449, 0.137, 0.3859], ["N", 0.3465, 0.4805, 0.2367], ["N", 0.8431, 0.4134, 0.8218], ["N", 0.0428, 0.4402, 0.759], ["Al", 0.673, 0.6044, 0.5653], ["Al", 0.2132, 0.0874, 0.8184], ["Al", 0.3233, 0.9492, 0.5821], ["N", 0.3649, 0.6752, 0.7558], ["N", 0.9766, 0.4317, 0.3761], ["Al", 0.8937, 0.8455, 0.8205], ["N", 0.9464, 0.632, 0.2523], ["Al", 0.2237, 0.5557, 0.2325], ["Al", 0.721, 0.3367, 0.6852], ["N", 0.5699, 0.2687, 0.4784], ["N", 0.0499, 0.4283, 0.2139], ["N", 0.4157, 0.84, 0.3762], ["Al", 0.724, 0.8783, 0.5041], ["N", 0.4973, 0.1752, 0.2954], ["N", 0.105, 0.302, 0.3039], ["N", 0.8168, 0.3013, 0.2727], ["Al", 0.5109, 0.3369, 0.8414], ["N", 0.2746, 0.7639, 0.5656], ["N", 0.0312, 0.6922, 0.6334], ["Al", 0.0953, 0.3134, 0.7705], ["O", 0.1059, 0.3575, 0.8423], ["N", 0.4617, 0.9978, 0.7252], ["Al", 0.5346, 0.1685, 0.3675], ["N", 0.7778, 0.511, 0.7134], ["N", 0.5877, 0.9717, 0.2615], ["Al", 0.1338, 0.4113, 0.5528], ["Al", 0.2705, 0.3223, 0.2806], ["Al", 0.4176, 0.0739, 0.469], ["N", 0.5026, 0.0963, 0.5966], ["Al", 0.5849, 0.298, 0.604], ["N", 0.5436, 0.4235, 0.5718], ["N", 0.7597, 0.1703, 0.5551], ["N", 0.6749, 0.8956, 0.436], ["N", 0.4964, 0.8892, 0.8375], ["N", 0.9316, 0.7101, 0.8139], ["Al", 0.8821, 0.1069, 0.5699], ["Al", 0.7221, 0.3962, 0.4386], ["Al", 0.3101, 0.0752, 0.2753], ["Al", 0.9753, 0.3183, 0.4344], ["N", 0.9123, 0.0845, 0.257], ["N", 0.5912, 0.8567, 0.5556], ["Al", 0.2971, 0.9633, 0.7532], ["N", 0.2795, 0.8977, 0.2797], ["N", 0.5934, 0.4803, 0.7888], ["Al", 0.8082, 0.5455, 0.7873], ["Al", 0.2759, 0.3891, 0.8403], ["Al", 0.9736, 0.5338, 0.5008], ["Al", 0.3385, 0.667, 0.3431], ["Al", 0.6334, 0.8579, 0.6235], ["N", 0.542, 0.0197, 0.4834], ["N", 0.2925, 0.2435, 0.5375], ["N", 0.8209, 0.7236, 0.331], ["N", 0.4189, 0.4274, 0.4576], ["N", 0.1078, 0.0347, 0.3386], ["N", 0.732, 0.9172, 0.3367], ["Al", 0.9852, 0.7736, 0.5792], ["N", 0.8086, 0.9918, 0.6333], ["N", 0.1306, 0.6362, 0.4571], ["N", 0.1329, 0.3835, 0.48], ["N", 0.8431, 0.5803, 0.4279], ["Al", 0.8815, 0.3359, 0.5872], ["Al", 0.5003, 0.861, 0.4443], ["Al", 0.1119, 0.7204, 0.2898], ["N", 0.2589, 0.1131, 0.7451], ["N", 0.054, 0.9622, 0.581], ["N", 0.8056, 0.7057, 0.6119], ["N", 0.1882, 0.6073, 0.2993], ["N", 0.1759, 0.6548, 0.8414], ["Al", 0.3537, 0.3647, 0.5925], ["Al", 0.6716, 0.9302, 0.8142], ["Al", 0.2894, 0.8948, 0.3604], ["N", 0.9842, 0.7071, 0.5161], ["Al", 0.0099, 0.1264, 0.33], ["N", 0.5325, 0.2813, 0.6781], ["N", 0.766, 0.2167, 0.7093], ["Al", 0.925, 0.4677, 0.2376], ["N", 0.6712, 0.9423, 0.7379], ["N", 0.0112, 0.2709, 0.5981], ["Al", 0.7154, 0.2478, 0.847], ["Al", 0.5917, 0.4613, 0.7151], ["N", 0.4775, 0.762, 0.6542], ["N", 0.5968, 0.6182, 0.3887], ["Al", 0.4879, 0.671, 0.2334], ["Al", 0.1775, 0.7785, 0.5057], ["Al", 0.4859, 0.834, 0.7186], ["N", 0.54, 0.1933, 0.8518], ["N", 0.3287, 0.5178, 0.5774], ["N", 0.2655, 0.9764, 0.6465], ["N", 0.4828, 0.7022, 0.3046], ["N", 0.1618, 0.1293, 0.4503], ["Al", 0.6945, 0.2025, 0.4947], ["Al", 0.9939, 0.8547, 0.3607], ["N", 0.0089, 0.1827, 0.7182], ["N", 0.6019, 0.4928, 0.8872], ["Al", 0.2387, 0.3019, 0.478], ["Al", 0.7441, 0.9309, 0.2618], ["Al", 0.4062, 0.4607, 0.3869], ["Al", 0.4709, 0.3418, 0.5069], ["Al", 0.7432, 0.8129, 0.3917], ["Al", 0.8671, 0.724, 0.4701], ["Al", 0.1033, 0.3073, 0.6594], ["N", 0.3657, 0.7195, 0.2068], ["Al", 0.7342, 0.5701, 0.3729], ["N", 0.9104, 0.8645, 0.4232], ["Al", 0.4353, 0.0066, 0.8473], ["Al", 0.5995, 0.6185, 0.8377], ["Al", 0.9728, 0.2723, 0.2528], ["N", 0.8942, 0.0227, 0.5121], ["Al", 0.1637, 0.0612, 0.6379], ["Al", 0.9014, 0.8974, 0.6319], ["Al", 0.8644, 0.3075, 0.7677], ["Al", 0.1229, 0.4481, 0.3394], ["N", 0.1685, 0.7757, 0.7384], ["Al", 0.325, 0.2829, 0.7125], ["N", 0.7741, 0.3992, 0.6175], ["Al", 0.138, 0.621, 0.6104], ["N", 0.7176, 0.7996, 0.8314], ["N", 0.6223, 0.5106, 0.2787], ["N", 0.2754, 0.5161, 0.3842], ["Al", 0.4442, 0.0885, 0.6678], ["N", 0.2754, 0.3677, 0.7676], ["Al", 0.405, 0.8698, 0.241], ["N", 0.2619, 0.9526, 0.8261], ["Al", 0.6304, 0.6805, 0.3119], ["N", 0.9398, 0.1534, 0.3994], ["H", 0.2894, 0.2041, 0.2032], ["H", 0.5629, 0.4954, 0.247], ["H", 0.9808, 0.0704, 0.2362], ["H", 0.335, 0.4343, 0.2016], ["H", 0.6992, 0.5158, 0.8937], ["H", 0.4204, 0.5911, 0.8914], ["H", 0.3155, 0.2315, 0.8951], ["H", 0.562, 0.487, 0.9227]]}, "definitions": "The barrier for holes is the channel's valence edge less the insulator's, and that for electrons is the insulator's conduction edge less the channel's. By our own rule, the glass's valence edge passes over one filled level for every 20 anions, which in oxides usually puts it 0.2 to 0.7 eV under the highest, and with nitrogen can put it further. Its conduction edge passes over up to as many empty levels that are spread over fewer than ten atoms.", "run_times": ["r²SCAN and HSE06 on the channel in our DFT code, 2 runs (3 to 12 atoms): 24 to 45 s each on 16 vCPUs (AMD EPYC, Intel Xeon).", "melt, quench and vibrations of the glass with PET-MAD, 6 runs (142 atoms): 3,089 to 3,964 s each on 4 vCPUs (AMD EPYC).", "r²SCAN relaxation of the glass in our DFT code, 6 runs (142 atoms): 77 to 174 s each on 16 vCPUs (AMD EPYC, Intel Xeon).", "levels of the glass in our DFT code, once with HSE06 and twice with dielectric-dependent PBE0, 6 runs (142 atoms): 147 to 551 s each on 16 vCPUs (AMD EPYC, Intel Xeon).", "melt and quench of the film with PET-MAD, 16 runs (181 atoms): 1,094 to 1,761 s each on 4 vCPUs (Intel Xeon).", "relaxation of the sheet on the film with PET-MAD and D3, 16 runs (217 atoms): 174 to 1,073 s each on 4 vCPUs (AMD EPYC, Intel Xeon).", "r²SCAN+rVV10 relaxation of the stack in our DFT code, 16 runs (217 atoms): 68 to 181 s each on 16 vCPUs (AMD EPYC, Intel Xeon)."]}